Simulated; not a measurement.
{"formula": "Ba2GaWO6", "space_group": "R-3m", "property": "refractive index and optical absorption", "method": {"name": "r²SCAN+U by independent particles, moved to HSE06's gap, without excitons, local fields, phonons or spin–orbit coupling", "program": "dft", "known_error": "We have no test on magnets, and in our tests on 54 other crystals with direct gaps over 1.2 eV, it missed the refractive index measured below the gap by 3% on average."}, "notes": ["In a magnet one shift for all transitions is crude, and those within an ion's own shell, which colour many such crystals, are missing. If p, d or f levels of W form a band edge, spin–orbit coupling mixes them, which can brighten a weak or forbidden transition, though not one that parity forbids, and can shrink the spread between polarisations.", "Spin–orbit coupling, which is left out, may change the gap and this spectrum.", "The onsets share the error of HSE06's gap. In our one test on a magnet of a 4d or 5d metal HSE06's gap was about 2 eV wider than the measured one, and in 44 magnetic insulators of 3d metals it missed by 0.7 eV on average.", "Coordinates of k are in the reciprocal axes of the conventional cell.", "The remaining notes are on the crystal's structure and ground state.", "The gap in r²SCAN+U may be too narrow, but a U on Mo or W can also open a gap in a crystal that is really a metal.", "The magnetic orders were compared without spin–orbit coupling, which is strong on W, and can change which is lowest.", "r²SCAN+U can choose the wrong magnetic order, or give one to a crystal that really has none.", "A U can give moments to a compound with one d electron that really has none, as it does the metal SrVO₃, and VO₂, whose ions really pair."], "caution": "Some of these results are doubtful; see the notes after them.", "values": {"refractive_index_at_long_wavelengths": 2.21, "electronic_permittivity": 4.87, "refractive_index_at_589_nm": 2.14, "refractive_index_at_589_nm_by_polarisation": {"across c": 2.15, "along c": 2.13}, "birefringence_at_long_wavelengths": 0.073, "birefringence_at_589_nm": 0.019, "abbe_number": null, "onset_of_direct_absorption_at_1_per_μm_eV": 1.25, "onset_above_band_gap_eV": 0.07, "onset_of_direct_absorption_at_10_per_μm_eV": 4.13, "direct_absorption_at_589_nm_per_μm": 2.1, "efficiency_of_an_ideal_solar_cell_0.5_μm_thick_by_direct_absorption_percent": 20.7}, "structure": {"cell": {"a": 5.806, "c": 28.214}, "sites": [["Ba", "6c", 0, 0, 0.1278], ["Ba", "6c", 0, 0, 0.2832], ["Ga", "6c", 0, 0, 0.405], ["W", "3a", 0, 0, 0], ["W", "3b", 0, 0, 0.5], ["O", "18h", 0.1534, 0.8466, 0.4565], ["O", "18h", 0.1647, 0.8353, 0.0388]], "relaxed_in": "r²SCAN+U (U = 3 eV on W)", "starting_structure": "a calculated one from the Alexandria database"}, "ground_state": {"method": "r²SCAN+U", "program": "dft", "energy_above_hull_meV_per_atom": 86, "magnetic_order": "ferromagnetic"}, "notes_on_the_results": {"notes": ["Every transition is moved down by 0.06 eV, which makes the least direct gap 1.24 eV, as in HSE06. The band gap in HSE06 is 1.18 eV, and without phonons nothing is absorbed between the two.", "The transition across r²SCAN+U's least direct gap, at the zone-boundary point k = (0.5, 0, 0.5), is weak: its Kane energy 2|p|²/m is 0.05 eV, as a mean over polarisations (0.01 across c and 0.14 along c). No transition at that point up to 3.0 eV higher has a mean Kane energy of 1 eV.", "Some polarisation reaches 1 per μm at 1.24 eV, and at 1.58 eV all of them do, a spread of 0.34 eV. By axis, it is first reached at 1.43 eV across c and 1.24 eV along c. In between, the strongest absorption falls back to 0.70 per μm, at 1.41 eV.", "Up to 8 eV, the mean ε₂, smoothed by 0.1 eV, has peaks of 0.77 at 1.6 eV, 0.45 at 3.1 eV and 4.4 at 5.0 eV.", "Light of 589 nm lies above the direct gap, so the index there is the real part of a complex one, which we haven't tested and which can change fast with the wavelength. The mean index rises by 0.0035 from 656 to 486 nm, for an Abbe number of 326.7, which doesn't count, since the crystal absorbs at or near those wavelengths.", "Sunlight (AM1.5G) offers 41.2 mA/cm² above the band gap of 1.18 eV, of which a film 500 nm thick on a mirror, with no reflection at its front, absorbs 25.9 by direct transitions. With only the radiative loss of a perfect absorber with that gap, a film's efficiency would be 20.7%.", "HSE06 can hold up moments and open a false gap in a compound of a 4d or 5d metal that is really a metal, as many ruthenates and molybdates are.", "The remaining notes are on the crystal's structure and ground state.", "The lowest calculated mixture of competing phases rests on the fitted energy of W, with which that metal's compounds are usually off by 0.1 eV for each of its atoms, and seldom by over 0.3. Alloys and other metal-rich compounds of W are left out in r²SCAN+U, and one of them might lower the mixture."]}, "run_times": {"this_property": ["HSE06 single point with band energies, 2 runs (20 atoms, 36 k-points, bands at 3 k-points, spin-polarised): 63 to 67 s each on 16 vCPUs (AMD EPYC).", "PBEsol+U single point, 2 runs (20 atoms, 16 k-points, spin-polarised): 8 to 9 s each on 4 vCPUs (AMD EPYC).", "PBEsol+U search for the lowest filling of the orbitals (20 atoms, 16 k-points, spin-polarised, light settings): 71 s on 4 vCPUs (AMD EPYC).", "r²SCAN+U single point with independent-particle optics (20 atoms, 200 k-points, 174 bands, k·p interpolation between the k-points, spin-polarised): 63 s on 16 vCPUs (AMD EPYC).", "r²SCAN+U single point with independent-particle optics (20 atoms, 200 k-points, 1 k-point for the optics, 56 empty bands, spin-polarised): 28 s on 16 vCPUs (AMD EPYC).", "Together these used 65 vCPU-minutes."]}}